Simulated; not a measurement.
{"formula": "CeTiGe", "space_group": "I4/mmm", "property": "optical response and colour of a metal", "method": {"name": "r²SCAN", "program": "dft", "known_error": "In our tests on 21 metals, its reflectance near 633 nm missed the measured one by 4 percentage points in the median, but by 19 to 28 in copper, TiN and AuAl₂, and in an earlier test by 38 in VN."}, "notes": ["The spectrum is that of independent particles, without local fields or spin–orbit coupling. The free electrons' damping isn't calculated, but taken as 0.1 eV. The transitions between bands are smeared by 0.1 eV, and their lifetimes, which would smooth peaks and dips, are left out.", "A reflectance is a flat surface's at normal incidence, and the colour is that of its mirror reflection in daylight. They and ε are means over polarisations. The film is free-standing and has that mean ε, and the sunlight is AM1.5G. The sphere is far smaller than the wavelength, and a value for a range is a mean over photon energy.", "These are the figures of the magnetic order that is given, and can change much with that order. The plasma energy and colour can be far off if the moments are false. Correlation, which makes the electrons of a narrow f band heavier, is left out, so the real plasma energies are probably lower. r²SCAN misplaces the f levels of Ce, so the transitions from or to them are unreliable.", "The lowest plasmon is taken as the first energy at which ε₁ rises through zero with an ε₂ under 2, or under 5 if that zero is sharp. The strongest peak of energy loss can lie far higher. Over 8 eV ε₁ often grazes zero, so the plasmon can be many eV wide, and another zero could have counted. Its energy hasn't been tested against measurement.", "The remaining notes are on the crystal's structure and ground state.", "r²SCAN leaves the 4f electron of trivalent Ce at the Fermi level, which can make an insulator a metal. A partly filled 4f shell has several states in r²SCAN, and a calculation can end in one that is up to 0.1 eV per atom above the lowest.", "r²SCAN can give a metal moments that are too large, or that the real one lacks, and can choose the wrong order."], "values": {"unscreened_plasma_energy_of_free_electrons_eV": 1.68, "least_unscreened_plasma_energy_over_polarisations_eV": 1.07, "polarisation_of_plasmon_and_onset": "across c", "lowest_plasmon_eV": 14.56, "interband_onset_eV": null, "reflectance_percent": {"450 nm": 43, "550 nm": 46, "633 nm": 49, "650 nm": 49}, "permittivity_at_633_nm": {"ε1": 4.7, "ε2": 19}, "interband_ε2": {"0.5 eV": 35, "0.75 eV": 26, "1 eV": 24, "1.25 eV": 21, "1.5 eV": 20, "2 eV": 18, "3 eV": 13, "5 eV": 9.0}, "colour_CIELAB": {"L*": 74, "a*": 1, "b*": 4, "C*": 4}, "sunlight_absorbed_by_an_opaque_piece_percent": 52, "daylight_through_a_10_nm_film_percent": 29, "width_of_hyperbolic_range_eV": 0.0, "absorption_of_a_small_sphere_in_water_um2_per_um3": {"400 to 700 nm": 15, "700 to 1350 nm": 4.9}, "mean_interband_ε2_from_800_to_2500_nm": 24}, "structure": {"cell": {"a": 4.17, "c": 15.804}, "sites": [["Ce", "4e", 0, 0, 0.1726], ["Ti", "4c", 0, 0.5, 0], ["Ge", "4e", 0, 0, 0.3837]], "relaxed_in": "r²SCAN", "starting_structure": "a calculated one from the Materials Project"}, "ground_state": {"method": "r²SCAN", "program": "dft", "energy_above_hull_meV_per_atom": 0, "magnetic_order": "ferromagnetic"}, "notes_on_the_results": {"notes": ["The free electrons' plasma energy is 1.68 eV (1.9 across c and 1.1 along c). The plasmon is given for light polarised across c, where the crystal conducts best. That polarisation's ε₁ first rises through zero at 0.26 eV, but with an ε₂ of 38 that is too damped to count as a plasmon. The lowest zero that is sharp, or has little loss, is the plasmon at 14.56 eV.", "Up to 8 eV, the mean ε₂ of the transitions between bands has a local peak of 35 at 0.5 eV. For light polarised across c, the ε₂ of the transitions between bands is already over 1 at 0.3 eV, the lowest energy that is looked at, so no onset is given. A clear window, in which it stays under 1 just above the plasmon, is looked for only where the plasmon lies under 5 eV.", "At 633 nm, depending on the polarisation, it reflects 48% across c and 51% along c, a contrast of 2 points by the unrounded values.", "The absorption of a small sphere of it in water has no strong, clear peak between 0.5 and 5 eV, but rises to 49 μm² per μm³ by 5 eV. The sphere's plasmon needs ε₁ near −3.5 and a small ε₂.", "From 3.81 eV to 4.30 eV, ε₁ is negative for one polarisation and positive for another, and that is the widest of several such stretches. But to count as hyperbolic it has to be larger in size than ε₂ in both, and no such range is 0.05 eV wide. Within that stretch it comes nearest at 4.00 eV, where ε is −0.54 + 10i across c and 2.6 + 9.6i along c."]}, "run_times": {"this_property": ["r²SCAN single point with independent-particle optics (6 atoms, 800 k-points, 74 empty bands, spin-polarised): 69 min on 4 vCPUs (AMD EPYC)."]}}